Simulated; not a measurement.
{"formula": "SrLaPd2P2", "space_group": "P6_3/mmc", "property": "Bader charges", "method": {"name": "r²SCAN, with Bader's analysis of the density", "program": "our DFT code", "known_error": "In our tests on over 100 crystals, our DFT code's and VASP's mean charges of an element differed by 0.01 e in the median, and by about 0.3 e at most, in perchlorates, where our DFT code's match a calculation with all the electrons."}, "notes": ["A Bader charge is not an oxidation state: in a salt it's usually smaller, and in an alloy it also counts how the atoms share the space.", "Our own script averages the atoms' charges, and gives any maximum of the density on a bond between two like atoms of a non-metal or metalloid to those atoms.", "Electrons between the atoms, as in an electride, count as an atom's unless the density has a maximum there."], "structure": {"cell": {"a": 4.203, "c": 16.958}, "sites": [["Sr", "2a", 0, 0, 0], ["La", "2b", 0, 0, 0.25], ["Pd", "4f", "1/3", "2/3", 0.1281], ["P", "4f", "1/3", "2/3", 0.6292]], "relaxed_in": "r²SCAN", "starting_structure": "a calculated one, made by putting other elements into a structure from the Materials Project or the Crystallography Open Database and relaxing it with the learned potential PET-OMat"}, "values": {"mean_charges_e": {"Sr": 1.44, "La": 1.69, "Pd": -0.58, "P": -0.99}, "mean_basin_volumes_Å3": {"Sr": 18.4, "La": 20.9, "Pd": 22.0, "P": 23.2}}, "ground_state": {"method": "r²SCAN", "program": "our DFT code", "energy_above_hull_meV_per_atom": 9, "magnetic_order": "none"}, "notes_on_the_results": {"notes": ["The remaining notes are on the crystal's structure and ground state.", "The crystal lies 9 meV per atom above another structure of this formula, one from Alexandria in space group P-3m1."]}, "run_times": {"this_property": ["Our DFT code, r²SCAN single point with Bader charges (12 atoms, 432 k-points): 38 s on 4 vCPUs (Intel Xeon)."]}}